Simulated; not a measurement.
{"material": "amorphous Ti₃₂Zr₂₆W₂₄B₁₈", "nominal_atomic_percent": {"B": 18.0, "Ti": 32.0, "W": 24.0, "Zr": 26.0}, "how_its_cells_were_made": "The learned potential PET-MAD-S 1.6 cooled 6 melts of about 100 atoms (starting temperature 4400 to 4500 K) at 120 K/ps, with its pressure corrected to DFT's, to 45% of their starting temperature, and then to 300 K in a few ps. VASP, in r²SCAN at one k-point, without spin, then relaxed each glass's atoms and volume at 0 K. So fast a quench leaves more disorder than a real glass has, and the composition may really crystallise or unmix.", "cell": "Number 6 of 6. One cell's values scatter about the glass's.", "atoms_in_the_cell": {"B": 18, "Ti": 32, "W": 24, "Zr": 26}, "structure": {"method": "A learned potential's quench, relaxed in r²SCAN by VASP.", "cubic_cell_side_angstrom": 11.838, "positions_angstrom": {"B": [[11.69, 10.98, 9.24], [10.14, 11.56, 9.93], [11.52, 0.82, 5.48], [0.73, 8.32, 10.54], [4.91, 1.1, 11.1], [7.63, 3.4, 9.41], [2.43, 11.72, 2.8], [7.5, 9.43, 0.39], [8.53, 6.37, 7.44], [9.24, 9.08, 0.44], [1.74, 3.59, 10.7], [10.22, 10.01, 9.02], [3.43, 1.32, 2.83], [9.28, 7.12, 5.91], [1.12, 9.42, 6.49], [9.5, 2.34, 3.51], [4.95, 10.46, 5.89], [7.6, 1.81, 8.96]], "Ti": [[11.38, 3.64, 11.7], [0.61, 11.27, 1.49], [7.0, 7.04, 5.9], [8.64, 7.12, 3.64], [4.58, 6.55, 0.07], [7.87, 7.19, 0.34], [4.39, 2.23, 4.88], [3.28, 9.4, 6.86], [6.81, 4.69, 11.16], [10.13, 7.76, 10.22], [3.33, 4.77, 9.28], [1.67, 8.08, 4.5], [6.08, 11.26, 0.46], [10.42, 0.16, 3.59], [9.22, 3.05, 7.66], [0.78, 4.59, 2.59], [3.38, 6.57, 2.8], [6.56, 11.78, 9.7], [2.76, 1.66, 9.7], [1.75, 10.45, 10.61], [8.78, 4.94, 5.64], [0.14, 0.86, 10.87], [3.71, 9.43, 0.39], [5.38, 2.58, 9.31], [3.54, 3.82, 2.68], [11.2, 6.18, 4.53], [1.79, 2.37, 0.96], [0.95, 10.82, 4.54], [6.74, 2.31, 6.83], [9.64, 4.63, 2.82], [4.87, 11.2, 2.76], [8.66, 3.09, 1.1]], "W": [[8.32, 9.7, 10.16], [3.43, 11.57, 4.81], [9.23, 1.34, 5.63], [11.13, 9.85, 11.29], [11.16, 8.43, 5.66], [7.95, 0.93, 2.62], [1.71, 11.15, 8.0], [2.8, 9.49, 2.73], [2.17, 5.12, 0.52], [1.39, 1.75, 3.63], [10.74, 6.16, 7.44], [3.99, 3.44, 7.22], [5.23, 4.91, 4.96], [5.72, 8.38, 1.6], [3.3, 0.28, 0.62], [11.03, 2.05, 1.92], [9.15, 8.54, 7.75], [11.2, 1.22, 7.96], [11.04, 10.82, 6.7], [7.14, 2.01, 11.27], [5.77, 9.03, 10.74], [0.18, 8.8, 8.5], [9.52, 1.95, 10.09], [4.14, 11.02, 9.9]], "Zr": [[7.3, 3.18, 4.14], [10.87, 9.01, 2.6], [2.32, 4.5, 5.11], [3.1, 8.04, 9.64], [0.42, 3.64, 8.48], [5.09, 8.65, 4.4], [9.33, 5.13, 9.74], [8.7, 9.73, 5.27], [6.89, 7.16, 9.27], [7.79, 9.83, 2.62], [0.68, 5.99, 10.0], [4.57, 0.46, 7.39], [10.7, 6.38, 0.87], [9.25, 11.73, 0.43], [1.36, 7.88, 0.94], [1.82, 1.64, 6.47], [6.16, 9.51, 7.66], [6.61, 0.1, 5.05], [6.29, 5.58, 2.36], [4.28, 6.62, 6.79], [5.58, 2.07, 1.84], [4.18, 3.45, 11.59], [6.52, 4.88, 7.77], [11.18, 3.24, 5.12], [8.53, 11.7, 7.87], [1.47, 6.7, 7.03]]}}, "density": {"method": "The volume that VASP's r²SCAN gave after the learned potential's quench.", "known_error": "Against 31 measured amorphous metals it was 3% high on average, and its root-mean-square error in a change was 9%.", "g_per_cm3": 8.52}, "resistivity": {"method": "Calculated by the Kubo–Greenwood formula, in r²SCAN without spin, by our plane-wave PAW DFT code, at 500 eV on a shifted 3×3×3 mesh. The formula's delta function is broadened to a half-width of 0.1 eV at 1/e of its height. The conductivity is averaged over the axes. The structure is VASP's relaxed one, with no thermal motion, so the temperature enters only by the Fermi function. Spin–orbit coupling, localisation beyond the cell, and a real sample's impurities, voids and surfaces are left out.", "known_error": "It narrowly missed our bar on 93 measured amorphous metals with under 40% of Mn, Fe and Co. It was about 10% low on average, and the root-mean-square error of the logarithm was 26% (32% among films), against 53% for one constant. By a split made afterwards, the 71 that are based on transition metals give 21% against 28%, with 83% of clearly different pairs in the right order, where our bar is 85%. All ten that measure over 300 µΩ cm came out at 0.4 to 0.7 of that. Only one of the 93 held nitrogen, and none was a boride or phosphide of an early transition metal.", "cautions": ["Some of these results are doubtful; see the notes after them."], "at_300_k_microohm_cm": 184.0, "at_other_broadenings_microohm_cm": {"0.05 eV": 194.0, "0.2 eV": 176.0, "0.4 eV": 164.0}, "notes_on_the_results": {"cautions": ["In this cell, the program found no broadening at which the conductivity is level at 300 K.", "Among the checked alloys that were calculated at 100 to 200 µΩ cm, one constant did as well as this method (22%), so a small difference from another such alloy may not be real."]}}, "density_of_states": {"method": "Our sums over the same levels, in r²SCAN without spin, by our plane-wave PAW DFT code, each broadened by exp(−x²/s²) with s = 0.15 eV, and counting both spins.", "known_error": "It wasn't checked against measurements. A measured Sommerfeld coefficient is larger than the bare one, by the electrons' coupling to vibrations and spins.", "at_the_fermi_level_per_ev_and_atom": 0.84}, "run_times": ["r²SCAN ground state and Kubo–Greenwood sums in our DFT code (100 atoms): 274 s on 16 vCPUs (AMD EPYC)."]}